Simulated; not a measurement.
{"material": "amorphous SiO₂/largely crystalline HfO₂ with an oxide layer of 75% Ba and 25% Pb", "family": "dipole layers between amorphous silica and largely crystalline hafnia", "design": {"dopant": "Pb", "codopant": "Ba", "share": 75}, "added_cations_1e14_per_cm2": {"Ba": 5.44, "Pb": 1.81}, "method": "Learned potentials made this structure. NEP89 quenched the two films, and PET-MAD relaxed them, and then, with every mass set to 25 u, melted the middle of the stack at 5000 K, held it at 3200 K for 4.5 ps, cooled it to 1400 K in 9 ps and then to 100 K, and relaxed it. r²SCAN at 500 eV (PAW, Γ point, dipole correction) then relaxed it for up to 12 steps, towards 0.12 eV/Å. Atoms tagged 0 stayed where the potentials put them, and those tagged 2 moved as one body. The undoped stacks' and crystalline oxides' values were calculated beforehand in the DFT code, with the same PAW files. A threshold shift is the vacuum step of a blank, which is the same stack with a layer of HfO₂, less this stack's.", "check_against_measurements": "This method missed its check: for six elements, differences between mean shifts were 0.32 V off, where 0.25 was allowed and predicting no change gives 0.44. That supports a large change's direction, and not its size. The other quantities are unchecked. No measured shift was compared for Ba. No measured shift was compared for Pb.", "limits": "There is no silicon channel, gate metal or fixed charge, and the layer was put at the interface by hand. The potentials have no explicit long-range electrostatics. PET-MAD's energies favour large dipoles more than r²SCAN's do, so it probably exaggerates differences between layers. The slab's free faces can set its gap. The melt's height is fixed by an assumed volume for each oxide, which the added thickness mostly repeats.", "note": "This is one small glass. Its step scatters from glass to glass by 0.6 to 1.2 V, depending on the layer, so only the mean of many is a prediction. A state's shares are as the DFT code divides it among the atoms, and another division would give other shares.", "zero_of_the_shifts": "The blank only adds HfO₂ to HfO₂, which should shift nothing, yet its vacuum step lies 0.26 ± 0.05 V from that of the stack with no layer, for an unknown cause. So the zero of these shifts is unsure by about that much, and those from the blank were mostly more negative than the measured ones.", "threshold_shift_of_all_cells_V": {"mean": -1.368, "standard_error": 0.085, "cells": 128, "mean_from_the_stack_with_no_layer": -1.103}, "r2SCAN": {"vacuum_step_hafnia_less_silica_eV": 0.48, "slab_gap_eV": 3.378, "highest_filled_state_shares": {"O": 0.77, "Si": 0.0, "Hf": 0.05, "Pb": 0.18, "Ba": 0.01}, "lowest_empty_state_shares": {"O": 0.61, "Si": 0.18, "Hf": 0.0, "Pb": 0.12, "Ba": 0.09}, "threshold_shift_V": -1.849, "largest_force_left_eV_per_angstrom": 0.116, "dopants": {"Ba": {"effective_coordination_number": 5.41, "oxygen_bond_angstrom": 2.701, "share_of_its_oxygens_on_Si": 0.56, "share_of_its_oxygens_on_Hf": 0.48}, "Pb": {"effective_coordination_number": 3.97, "oxygen_bond_angstrom": 2.353, "share_of_its_oxygens_on_Si": 0.33, "share_of_its_oxygens_on_Hf": 0.67}}, "Si_O_Si_bridges": 42, "oxygens_on_one_Si": 12, "O_O_bonds": 0}, "structure_from_the_learned_potentials": {"cell_angstrom": [10.5, 10.5, 30.0], "elements": "O O Si O O O O Si Si O O Si O O O Si O O Si Si Si O O Si O O O Si O O Si Si O O O O O Si Si O O O Si Si O O Si O O Si O O O O O O O O O Si O Si Si O O O O Si Si O O Si Hf O O O Hf Hf O O O Hf O Hf O Hf Hf O O Hf Hf O O O O Hf O O O O Hf Hf O Hf Hf O O O O O O O O O Hf Hf Hf Hf O O O O O Hf O O Hf O O O O Hf O O O Hf Hf O O O Hf O O O Pb O Ba Ba Ba O O Ba O O Ba O Ba O O Pb", "tags": "1000101110101100011011011111001100111011010100010001010111100101000010001122121211112122222221222112121221121122111212221221111111121222112212211111111111111111", "positions_angstrom": [[8.222, 2.195, 10.78], [0.514, 7.755, 8.266], [7.578, 5.099, 6.304], [5.448, 2.96, 7.659], [8.315, 9.939, 10.908], [6.96, 9.418, 6.087], [8.184, 9.196, 13.497], [9.164, 4.529, 14.063], [3.108, 9.459, 10.26], [1.35, 4.02, 5.72], [2.575, 9.705, 13.993], [0.034, 3.964, 6.704], [10.361, 0.981, 11.429], [5.071, 2.88, 14.684], [3.249, 5.728, 5.95], [6.077, 6.374, 8.558], [7.47, 6.648, 5.731], [9.923, 6.051, 10.096], [9.085, 0.805, 10.474], [3.808, 7.034, 6.714], [6.783, 2.39, 11.52], [10.031, 5.148, 15.275], [5.039, 7.69, 5.886], [8.605, 8.777, 12.037], [10.121, 8.055, 11.907], [7.907, 7.329, 11.558], [5.754, 1.582, 10.582], [5.238, 4.894, 10.868], [6.71, 7.757, 7.991], [0.316, 5.029, 7.896], [5.234, 0.654, 9.395], [2.809, 0.455, 12.966], [4.504, 6.445, 8.088], [2.979, 3.756, 7.791], [1.627, 5.875, 12.219], [2.596, 10.455, 11.412], [9.374, 5.356, 12.602], [4.164, 3.02, 8.616], [9.405, 6.602, 11.555], [0.979, 7.778, 15.026], [4.05, 3.232, 5.468], [1.994, 5.945, 9.654], [5.555, 2.891, 6.052], [2.197, 8.765, 15.339], [9.461, 0.794, 8.898], [3.743, 1.508, 9.024], [9.966, 0.881, 7.369], [4.696, 9.728, 9.937], [0.534, 10.145, 7.056], [2.902, 4.169, 6.2], [2.411, 9.718, 8.796], [6.101, 6.022, 10.104], [6.595, 4.036, 5.54], [6.286, 3.945, 11.65], [0.008, 2.388, 7.092], [5.949, 0.348, 15.054], [4.383, 0.839, 13.053], [4.082, 5.723, 11.647], [2.994, 7.972, 10.885], [0.559, 6.25, 8.907], [9.084, 4.483, 6.139], [5.539, 1.495, 14.037], [1.488, 8.949, 7.71], [4.38, 3.924, 9.912], [8.576, 0.774, 6.559], [6.12, 1.372, 5.877], [6.996, 5.216, 7.84], [7.029, 0.372, 6.813], [2.636, 6.401, 11.124], [2.605, 8.134, 6.824], [6.599, 0.377, 8.438], [6.583, 7.89, 6.367], [9.842, 4.032, 20.407], [3.369, 7.957, 18.46], [6.653, 5.705, 24.524], [1.734, 0.457, 22.718], [4.26, 3.85, 20.361], [2.845, 9.204, 23.0], [6.777, 2.728, 17.159], [9.511, 3.956, 22.52], [3.185, 3.555, 18.763], [9.752, 7.646, 20.261], [6.199, 8.184, 16.29], [7.15, 2.551, 19.214], [4.211, 2.207, 24.489], [1.681, 9.363, 18.603], [0.258, 0.454, 24.106], [4.264, 0.458, 22.524], [9.459, 2.207, 24.48], [2.848, 2.207, 23.009], [8.095, 5.704, 22.997], [9.458, 5.71, 24.476], [6.654, 9.2, 24.525], [3.064, 2.18, 20.945], [1.402, 2.205, 24.532], [5.51, 0.451, 24.109], [4.261, 3.954, 22.525], [0.329, 2.179, 20.708], [3.549, 7.839, 15.573], [6.98, 3.952, 22.718], [4.269, 7.665, 20.311], [5.508, 7.452, 24.103], [0.383, 5.775, 20.33], [5.509, 3.953, 24.11], [8.097, 2.204, 23.002], [7.605, 4.486, 14.521], [3.403, 5.707, 20.725], [1.731, 3.955, 22.719], [5.449, 9.304, 20.074], [8.235, 0.884, 18.723], [9.508, 7.454, 22.513], [6.981, 0.453, 22.715], [6.096, 4.284, 19.828], [2.96, 9.166, 20.87], [1.764, 2.117, 19.281], [0.256, 3.955, 24.108], [4.891, 6.992, 17.04], [2.845, 5.707, 23.003], [1.401, 5.707, 24.526], [9.513, 0.459, 22.518], [5.522, 6.751, 19.021], [4.259, 7.452, 22.519], [6.654, 2.201, 24.529], [4.271, 0.313, 20.481], [0.498, 7.721, 18.418], [8.294, 2.307, 20.893], [9.542, 0.452, 20.29], [5.425, 1.819, 19.855], [8.446, 7.41, 18.772], [4.51, 5.31, 16.023], [1.857, 9.704, 16.605], [0.256, 7.454, 24.1], [6.863, 5.654, 17.08], [1.728, 7.455, 22.708], [4.211, 9.203, 24.475], [8.095, 9.204, 22.995], [6.162, 4.134, 15.87], [3.092, 0.483, 18.867], [6.979, 7.454, 22.707], [1.403, 9.202, 24.525], [7.313, 5.808, 19.052], [9.46, 9.205, 24.47], [4.209, 5.707, 24.48], [8.462, 9.256, 20.893], [10.213, 0.824, 13.647], [9.788, 3.062, 13.713], [0.721, 3.451, 11.411], [5.617, 8.655, 13.829], [5.972, 10.407, 17.493], [8.365, 5.709, 20.877], [0.384, 9.383, 20.284], [9.595, 2.586, 16.824], [0.551, 3.625, 18.619], [0.481, 0.696, 18.52], [2.152, 5.532, 14.706], [6.806, 1.754, 12.991], [9.189, 7.516, 16.215], [1.817, 1.68, 13.252], [8.532, 4.075, 18.815], [1.751, 5.683, 18.553]]}, "structure_after_r2SCAN": {"cell_angstrom": [10.5, 10.5, 30.0], "elements": "O O Si O O O O Si Si O O Si O O O Si O O Si Si Si O O Si O O O Si O O Si Si O O O O O Si Si O O O Si Si O O Si O O Si O O O O O O O O O Si O Si Si O O O O Si Si O O Si Hf O O O Hf Hf O O O Hf O Hf O Hf Hf O O Hf Hf O O O O Hf O O O O Hf Hf O Hf Hf O O O O O O O O O Hf Hf Hf Hf O O O O O Hf O O Hf O O O O Hf O O O Hf Hf O O O Hf O O O Pb O Ba Ba Ba O O Ba O O Ba O Ba O O Pb", "tags": "1000101110101100011011011111001100111011010100010001010111100101000010001122121211112122222221222112121221121122111212221221111111121222112212211111111111111111", "positions_angstrom": [[8.218, 2.278, 10.722], [0.514, 7.755, 8.266], [7.578, 5.099, 6.304], [5.448, 2.96, 7.659], [8.265, 10.035, 10.887], [6.96, 9.418, 6.087], [8.376, 9.357, 13.479], [9.263, 4.747, 13.979], [3.117, 9.532, 10.265], [1.35, 4.02, 5.72], [2.717, 9.98, 13.879], [0.034, 3.964, 6.704], [10.338, 1.036, 11.443], [5.204, 3.376, 14.57], [3.249, 5.728, 5.95], [6.077, 6.374, 8.558], [7.47, 6.648, 5.731], [9.874, 6.107, 10.024], [9.079, 0.879, 10.472], [3.808, 7.034, 6.714], [6.796, 2.45, 11.503], [10.217, 5.397, 15.1], [5.039, 7.69, 5.886], [8.667, 8.894, 11.997], [10.162, 8.162, 11.763], [7.924, 7.458, 11.562], [5.777, 1.583, 10.593], [5.226, 4.937, 10.85], [6.71, 7.757, 7.991], [0.316, 5.029, 7.896], [5.245, 0.66, 9.406], [2.87, 0.744, 12.884], [4.504, 6.445, 8.088], [2.979, 3.756, 7.791], [1.622, 5.966, 12.218], [2.719, 10.642, 11.355], [9.426, 5.464, 12.477], [4.164, 3.02, 8.616], [9.406, 6.718, 11.47], [1.139, 8.139, 14.984], [4.05, 3.232, 5.468], [1.99, 5.983, 9.653], [5.555, 2.891, 6.052], [2.338, 9.155, 15.283], [9.461, 0.794, 8.898], [3.743, 1.508, 9.024], [9.966, 0.881, 7.369], [4.713, 9.724, 9.913], [0.534, 10.145, 7.056], [2.902, 4.169, 6.2], [2.411, 9.718, 8.796], [6.118, 6.061, 10.105], [6.595, 4.036, 5.54], [6.276, 3.992, 11.615], [0.008, 2.388, 7.092], [5.847, 0.795, 15.147], [4.378, 1.309, 13.036], [4.066, 5.788, 11.587], [2.933, 8.061, 10.903], [0.559, 6.25, 8.907], [9.084, 4.483, 6.139], [5.547, 1.904, 14.06], [1.488, 8.949, 7.71], [4.39, 3.953, 9.886], [8.576, 0.774, 6.559], [6.12, 1.372, 5.877], [6.996, 5.216, 7.84], [7.029, 0.372, 6.813], [2.622, 6.479, 11.117], [2.605, 8.134, 6.824], [6.599, 0.377, 8.438], [6.583, 7.89, 6.367], [10.128, 4.723, 20.246], [3.638, 8.629, 18.328], [6.948, 6.441, 24.367], [2.03, 1.193, 22.561], [4.541, 4.56, 20.218], [3.14, 9.94, 22.843], [6.994, 3.217, 17.061], [9.806, 4.691, 22.362], [3.509, 4.252, 18.596], [9.99, 8.349, 20.084], [6.41, 8.622, 16.097], [7.423, 3.23, 19.098], [4.506, 2.943, 24.331], [1.951, 10.049, 18.483], [0.554, 1.19, 23.948], [4.56, 1.194, 22.367], [9.755, 2.943, 24.322], [3.143, 2.943, 22.852], [8.39, 6.44, 22.839], [9.753, 6.446, 24.318], [6.95, 9.936, 24.367], [3.342, 2.898, 20.78], [1.697, 2.941, 24.375], [5.805, 1.187, 23.952], [4.557, 4.69, 22.368], [0.651, 2.903, 20.553], [3.7, 8.258, 15.512], [7.276, 4.688, 22.56], [4.543, 8.375, 20.171], [5.804, 8.188, 23.945], [0.656, 6.47, 20.198], [5.804, 4.689, 23.953], [8.392, 2.94, 22.844], [7.723, 4.859, 14.437], [3.676, 6.421, 20.563], [2.027, 4.691, 22.561], [5.725, 10.013, 19.953], [8.579, 1.582, 18.606], [9.804, 8.19, 22.356], [7.276, 1.189, 22.557], [6.38, 4.968, 19.69], [3.237, 9.88, 20.701], [2.071, 2.832, 19.105], [0.552, 4.691, 23.95], [5.093, 7.503, 16.928], [3.14, 6.442, 22.845], [1.696, 6.443, 24.369], [9.808, 1.194, 22.36], [5.81, 7.451, 18.89], [4.554, 8.188, 22.361], [6.949, 2.937, 24.371], [4.529, 1.032, 20.322], [0.759, 8.402, 18.33], [8.602, 3.031, 20.742], [9.872, 1.16, 20.172], [5.721, 2.509, 19.756], [8.678, 8.099, 18.551], [4.683, 5.793, 15.96], [2.005, 10.209, 16.444], [0.552, 8.19, 23.942], [7.059, 6.156, 16.95], [2.023, 8.191, 22.55], [4.507, 9.939, 24.317], [8.39, 9.94, 22.837], [6.309, 4.592, 15.823], [3.366, 1.178, 18.691], [7.274, 8.19, 22.55], [1.698, 9.938, 24.367], [7.584, 6.472, 18.901], [9.756, 9.941, 24.312], [4.505, 6.443, 24.322], [8.741, 9.977, 20.709], [10.238, 0.98, 13.69], [9.78, 3.229, 13.681], [0.693, 3.567, 11.42], [5.678, 9.179, 13.798], [6.574, 10.748, 17.552], [8.64, 6.453, 20.695], [0.672, 10.082, 20.157], [9.866, 3.087, 16.756], [0.836, 4.318, 18.434], [0.779, 1.39, 18.369], [2.339, 5.891, 14.716], [6.857, 1.882, 12.999], [9.271, 7.826, 15.961], [1.788, 1.894, 13.14], [8.807, 4.749, 18.651], [2.017, 6.419, 18.434]]}, "run_times": ["melt and quench of 2 cells with the learned potential PET-MAD, 64 runs (160 atoms): 2,989 to 5,808 s each on 4 vCPUs (AMD EPYC, Intel Xeon).", "r²SCAN relaxation, 128 runs (160 atoms): 133 to 1,210 s each on 16 vCPUs (AMD EPYC, Intel Xeon).", "HSE06 single point, 4 runs (160 atoms): 426 to 1,100 s each on 16 vCPUs (AMD EPYC, Intel Xeon)."]}